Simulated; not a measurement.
{"formula": "La12Ni6In", "space_group": "Im-3", "property": "optical response and colour of a metal", "method": {"name": "r²SCAN", "program": "dft", "known_error": "In our tests on 21 metals, its reflectance near 633 nm missed the measured one by 4 percentage points in the median, but by 19 to 28 in copper, TiN and AuAl₂, and in an earlier test by 38 in VN."}, "notes": ["The spectrum is that of independent particles, without local fields or spin–orbit coupling. The free electrons' damping isn't calculated, but taken as 0.1 eV. The transitions between bands are smeared by 0.1 eV, and their lifetimes, which would smooth peaks and dips, are left out.", "A reflectance is a flat surface's at normal incidence, and the colour is that of its mirror reflection in daylight. They and ε are means over polarisations. The film is free-standing and has that mean ε, and the sunlight is AM1.5G. The sphere is far smaller than the wavelength, and a value for a range is a mean over photon energy.", "r²SCAN misplaces the f levels of La, so the transitions from or to them are unreliable.", "The lowest plasmon is taken as the first energy at which ε₁ rises through zero with an ε₂ under 2, or under 5 if that zero is sharp. The strongest peak of energy loss can lie far higher. Over 8 eV ε₁ often grazes zero, so the plasmon can be many eV wide, and another zero could have counted. Its energy hasn't been tested against measurement."], "values": {"unscreened_plasma_energy_of_free_electrons_eV": 2.17, "lowest_plasmon_eV": 10.82, "interband_onset_eV": null, "reflectance_percent": {"450 nm": 53, "550 nm": 57, "633 nm": 60, "650 nm": 61}, "permittivity_at_633_nm": {"ε1": -6.4, "ε2": 17}, "interband_ε2": {"0.5 eV": 76, "0.75 eV": 63, "1 eV": 51, "1.25 eV": 38, "1.5 eV": 26, "2 eV": 17, "3 eV": 12, "5 eV": 6.3}, "plasmonic_quality_−ε1/ε2_at_633_nm": 0.37, "colour_CIELAB": {"L*": 80, "a*": 0, "b*": 4, "C*": 4}, "sunlight_absorbed_by_an_opaque_piece_percent": 37, "daylight_through_a_10_nm_film_percent": 27, "absorption_of_a_small_sphere_in_water_um2_per_um3": {"400 to 700 nm": 19, "700 to 1350 nm": 4.6}, "mean_interband_ε2_from_800_to_2500_nm": 50}, "structure": {"cell": {"a": 10.226}, "sites": [["La", "24g", 0, 0.182, 0.3116], ["Ni", "12e", 0.1251, 0, 0.5], ["In", "2a", 0, 0, 0]], "relaxed_in": "r²SCAN", "starting_structure": "a calculated one from the Alexandria database"}, "ground_state": {"method": "r²SCAN", "program": "dft", "energy_above_hull_meV_per_atom": 0, "magnetic_order": "none"}, "notes_on_the_results": {"notes": ["The mean ε₁ first rises through zero at 0.52 eV, but with an ε₂ of 78 that is too damped to count as a plasmon. The lowest zero that is sharp, or has little loss, is the plasmon at 10.82 eV.", "The mean ε₂ of the transitions between bands is already over 1 at 0.3 eV, the lowest energy that is looked at, so no onset is given. A clear window, in which it stays under 1 just above the plasmon, is looked for only where the plasmon lies under 5 eV.", "The absorption of a small sphere of it in water has no strong, clear peak between 0.5 and 5 eV, but rises to 84 μm² per μm³ by 5 eV. The sphere's plasmon needs ε₁ near −3.5 and a small ε₂."]}, "run_times": {"this_property": ["r²SCAN single point with independent-particle optics (19 atoms, 5×5×5 k-mesh, 446 bands, k·p interpolation between the k-points): 3.4 min on 4 vCPUs (AMD EPYC)."]}}